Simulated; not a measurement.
{"formula": "Tl2TeBr6", "space_group": "P4/mnc", "property": "relaxed structure and ground state", "method": {"name": "optB86b-vdW", "program": "VASP 6.6.1", "in_general": "The crystal is relaxed with density functional theory in VASP, a plane-wave PAW code, using optB86b-vdW, a nonlocal van der Waals functional, with spin. DFT starts from a learned potential's guess (PET-MAD or PET-OMat) where that lies near the starting structure, and from the starting structure too where the guess goes far. A few collinear magnetic orders are tried wherever a moment survives, and the relaxation keeps the starting symmetry unless such an order lowers it. All this is at 0 K, for perfectly ordered crystals, without zero-point energy, spin–orbit coupling or a Hubbard U. VASP gives the energies, forces and stresses, and our own optimiser moves the atoms and the cell, with the stress corrected for the finite cutoff.", "caveats": ["Spin–orbit coupling, which is left out, may narrow this gap. In our tests on 202 insulators with thallium, pooled over methods from PBE and r²SCAN to hybrids and G₀W₀, it took 0.15 eV off the gap in the median, and up to 1.0."]}, "values": {"volume_Å3_per_atom": 32.69, "density_g_per_cm3": 5.73, "formation_energy_eV_per_atom": -0.617, "band_gap_eV": 1.95, "least_direct_gap_eV": 2.16, "magnetic_order": "none"}, "structure": {"cell": {"a": 7.292, "c": 11.065}, "sites": [["Tl", "4d", 0, 0.5, 0.25], ["Te", "2a", 0, 0, 0], ["Br", "4e", 0, 0, 0.2476], ["Br", "8h", 0.2057, 0.3119, 0]], "relaxed_in": "optB86b-vdW", "starting_structure": "a measured one from the Crystallography Open Database", "before_relaxation": {"space_group": "P4/mnc", "cell": {"a": 7.468, "c": 10.682}, "sites": [["Tl", "4d", 0, 0.5, 0.25], ["Te", "2a", 0, 0, 0], ["Br", "4e", 0, 0, 0.255], ["Br", "8h", 0.2292, 0.2883, 0]]}}, "measured": ["Measured at an unlisted temperature: a = 7.468 Å and c = 10.682 Å (Journal of Alloys and Compounds 367, 115, 2004; COD 1533512). The relaxed volume is 1.2% smaller. In the measured cell, the relaxed fractional coordinates put every atom within 0.25 Å of its measured place."], "notes_on_the_results": {"notes": ["Relaxed Tl₂TeBr₆: space group P4/mnc, 18 atoms in the primitive cell, 32.69 Å³ per atom, 5.73 g/cm³", "Neighbours: Tl has 8 Br (4 at 3.43 and 4 at 3.65 Å) [distorted TlBr₈ cube; 4 more Br at 4.17 Å]. Te has 6 Br (4 at 2.72 and 2 at 2.74 Å) [TeBr₆ octahedron]. Br1 has 1 Te at 2.74 Å and 4 Tl at 3.65 Å. Br2 has 1 Te at 2.72 Å and 2 Tl at 3.43 Å.", "DFT ends in this structure both from the starting structure and from a learned potential's guess.", "Formation energy: −0.617 eV per atom, from hcp Tl (space group P6_3/mmc), trigonal Te (space group P3_121) and solid Br₂ (space group Cmce).", "Magnetism: no moments survive from a start with parallel spins.", "Band gap (optB86b-vdW): 1.95 eV, indirect, from M to R. The least direct gap is 2.16 eV, at a point near k = (0.41, 0, 0.42). Spin–orbit coupling, which is left out, may narrow this gap. In our tests on 202 insulators with thallium, pooled over methods from PBE and r²SCAN to hybrids and G₀W₀, it took 0.15 eV off the gap in the median, and up to 1.0. Here k is in the reciprocal axes of the conventional cell."]}, "run_times": {"this_calculation": ["VASP, optB86b-vdW single point, 2 runs (18 atoms, 8 k-points, spin-polarised, light settings): 64 to 66 s each on 32 vCPUs (AMD EPYC).", "The learned potential PET-OMat, finite-difference Hessian to precondition DFT's relaxation, 3 runs (18 atoms): 8 to 11 s each on 4 vCPUs (AMD EPYC), summing to 28 s.", "VASP, optB86b-vdW relaxation, 3 runs (18 atoms): from 2.1 min (8 k-points, 4 steps) to 3.7 min (8 k-points, 6 steps) on 32 vCPUs, summing to 8.9 min.", "VASP, optB86b-vdW single point with band energies (18 atoms, 16 k-points, bands at 92 k-points): 4.9 min on 32 vCPUs (AMD EPYC).", "Together these used 8.5 vCPU-hours."]}}